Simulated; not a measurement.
{"formula": "Cu2MgSnTe4", "space_group": "I-4", "property": "point defect", "of": {"defect": "Sb on Sn's site"}, "method": {"name": "r²SCAN+rVV10 supercell at one k-point, searched from several starting structures in PBEsol, corrected for its size, and set against HSE06's band edges", "program": "VASP 6.6.1, with our DFT code for the band edges and the permittivity, and pydefect 0.10.1 for the correction"}, "notes": ["Charges from +1 to −1 were calculated, in a supercell of 48 atoms whose images lie 11.6 Å apart. There, at one mean-value k-point, away from Γ, VASP relaxed eleven defect structures with PBEsol, and then, with r²SCAN+rVV10, the best at each charge that the defect held. A relaxation stops, often at its first step in the second functional, once it is predicted to gain under 4 meV more in the first or 8 meV in the second, and that gain is counted. One that runs out of steps may have up to 50 meV left. The size correction (after Kumagai and Oba) uses a static permittivity of 11.8 to 12.0 by axis, from our DFT code's perturbation theory with r²SCAN. That functional gives this crystal a direct gap of only 0.30 eV, so the permittivity is a rough one, from a coarse k-mesh that avoids the points of high symmetry.", "The remaining notes are on the crystal's structure and ground state.", "The ground state's two gaps alone don't show whether spin–orbit coupling has inverted the bands.", "r²SCAN+rVV10 puts Cu's and Ag's filled d levels too high, so such a compound's gap is typically 0.6 to 1.1 eV too narrow, and can close.", "With spin–orbit coupling a gap in r²SCAN+rVV10 is usually too narrow, unless the bands are inverted, so it needn't be nearer the real one than the gap without."], "caution": "Some of these results are doubtful; see the notes after them.", "structure": {"cell": {"a": 6.178, "c": 12.358}, "sites": [["Cu", "2a", 0, 0, 0], ["Cu", "2c", 0, 0.5, 0.25], ["Mg", "2b", 0, 0, 0.5], ["Sn", "2d", 0, 0.5, 0.75], ["Te", "8g", 0.2196, 0.2509, 0.1233]], "relaxed_in": "r²SCAN+rVV10", "starting_structure": "a calculated one from the Open Quantum Materials Database"}, "values": {"host_band_gap_eV": 0.71, "stable_charges": [1, 0], "transition_levels": [{"charges": "+1/0", "above_valence_band_eV": 0.32, "below_conduction_band_eV": 0.39}], "formation_energy_with_fermi_level_at_valence_band_top_eV": {"+1": 0.38, "0": 0.7, "-1": 1.43}, "formation_energy_with_fermi_level_in_mid_gap_eV": 0.7, "growth_for_these_energies": {"favours_the_defect": "most", "chemical_potentials_from_elements_at_0_K_eV": {"Sb": 0.0, "Sn": -0.35}, "in_equilibrium_with": ["the phases into which the crystal would decompose, in its place", "elemental Cu", "solid SnTe from the Materials Project", "solid Cu₅Sn₂Te₇ from the Materials Project", "solid SnSb₆Te₁₀ (structure by analogy)"]}, "unpaired_electrons": {"+1": 0, "0": 1}, "capture_of_a_carrier": {"charge_before": 1, "captures": "electron", "zero_phonon_line_eV": 0.39, "relaxation_energy_eV": 0.09, "mean_phonon_energy_meV": null, "huang_rhys_factor": null, "classical_barrier_to_nonradiative_capture_eV": null, "emission_peak_if_radiative_eV": 0.3, "emission_width_at_300_K_eV": 0.16}}, "ground_state": {"method": "r²SCAN+rVV10", "program": "our DFT code", "energy_above_hull_meV_per_atom": 30, "magnetic_order": "none"}, "notes_on_the_results": {"notes": ["Aligned by the mean electrostatic potential, HSE06's valence-band top lies 0.41 eV below r²SCAN+rVV10's, and its conduction-band bottom 0.09 eV above r²SCAN+rVV10's, whose gap is 0.21 eV with the supercell's settings. These values leave out spin–orbit coupling, which narrows the ground state's gap by 0.15 eV. Unless it is said below, a deep level stays put while those edges move, so its depth changes by that edge's shift.", "No negative state was found to be stable in the gap (though the crossing (0/−1) lies only 0.01 eV inside the conduction band).", "At a charge of +1, it has 4 Te at 2.84 Å, where Sn had 4 Te at 2.80 Å. At a charge of 0, with one unpaired electron and 60% of the atoms' spin on four Te and one Sb, it has 4 Te at 2.88 Å, where Sn had 4 Te at 2.80 Å.", "These energies put the crystal 30 meV per atom above its competing phases of other formulas, so it is taken as level with them, which narrows the chemical potentials' range or fixes them.", "At a charge of +1 the defect can capture an electron from the conduction-band bottom, which frees 0.39 eV. The atoms then move, by 1.7 amu^½ Å in mass-weighted distance, and give 0.09 eV to phonons, so the emission peaks at 0.30 eV. Of that relaxation, 0.02 eV is the correction for the cell's size, mostly for the ions' polarisation beyond it. The motion and its forces are only those within the cell. They relax too little within the cell for the phonons' energy to be told from noise, but by a classical estimate the band is 0.16 eV wide at half its height at 300 K. As it came, that energy is 17 meV, for a Huang–Rhys factor of 5.4, which is only for information. The two states' parabolas cross 0.24 eV up, which is the classical barrier to capture without light. Any error in HSE06's gap passes into these energies. With so little relaxation the barrier can't be told from noise either. In our tests in GaN, this method's emission peaks were 0.15 to 0.9 eV too low.", "Not every starting structure settled in the search for a distortion that traps an electron at a charge of +1, so a lower state at a charge of 0 may have been missed.", "The level (+1/0) lies inside r²SCAN's own valence band, and would leave the gap if it moved with that edge to HSE06's. Only the nearest neighbours are listed, so longer bonds may be left out."], "on_the_method": {"known_error": "Twenty donors' levels were 0.15 eV from measured ones on average, but the seven deeper than 0.1 eV were 0.4 off and the worst 1.4; formation energies were 0.5 eV off for Schottky and Frenkel pairs, nearly all in halides, and a like calculation of neutral oxygen vacancies was 0.8 eV off."}}, "run_times": {"this_property": ["Our DFT code, r²SCAN single point, 2 runs (8 atoms): 8 s (36 k-points) and 13 s (144 k-points) on 4 vCPUs (AMD EPYC).", "Our DFT code, r²SCAN single point with band energies, 3 runs (8 atoms, 5×5×5 k-mesh): from 11 s (bands at 3 k-points) to 29 s (bands at 80 k-points) on 4 vCPUs (AMD EPYC), summing to 53 s.", "Our DFT code, HSE06 single point with band energies, 2 runs (8 atoms, 75 k-points): 70 s (bands at 3 k-points) and 91 s (bands at 2 k-points) on 16 vCPUs.", "Our DFT code, HSE06 single point (8 atoms, 75 k-points): 54 s on 16 vCPUs (Intel Xeon).", "Our DFT code, r²SCAN single point with band energies (8 atoms, 75 k-points, bands at 4 k-points): 14 s on 4 vCPUs (Intel Xeon).", "Our DFT code, r²SCAN DFPT permittivity and Born charges with their ground state (8 atoms, 32 k-points): 14 min on 4 vCPUs (Intel Xeon).", "Our DFT code, r²SCAN DFPT Γ-point phonons with their ground state (8 atoms, 32 k-points): 14 min on 16 vCPUs (Intel Xeon).", "pydefect, finite-size charge corrections, 11 runs: 2 to 3 s each on 4 vCPUs, summing to 24 s.", "Its runs, timed or not, include those on the perfect crystal, and any on an element, but not those behind its hull of competing phases."]}}